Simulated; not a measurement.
{"formula": "ZrRh3B", "space_group": "Pm-3m", "property": "pair of antisites", "of": {"defect": "two of B, Rh and Zr on each other's sites", "charge": 0}, "method": {"name": "r²SCAN supercell, relaxed in a fixed cell", "program": "dft", "known_error": "It wasn't checked against measurement; in our tests larger cells changed it by up to 0.52 eV, and may change it by more where the two atoms aren't neighbours or leave their sites."}, "values": {"energy_to_exchange_two_nearby_atoms_eV": null}, "structure": {"cell": {"a": 4.11}, "sites": [["Zr", "1a", 0, 0, 0], ["Rh", "3c", 0, 0.5, 0.5], ["B", "1b", 0.5, 0.5, 0.5]], "relaxed_in": "r²SCAN", "starting_structure": "a calculated one from the Materials Project"}, "ground_state": {"method": "r²SCAN", "program": "dft", "energy_above_hull_meV_per_atom": 36, "magnetic_order": "none"}, "notes_on_the_results": {"notes": ["Its energy isn't settled. A pair that lies 0.97 eV above the cheapest fails a check. One Zr lies 5.8 Å away, about as far as the supercell reaches, yet its bond to one Rh, which is 5.0 Å from the defect, goes from 2.91 to 3.28 Å. So the distortion may be that of the defect and its copies together, and a lone one's may differ. In a supercell of 60 atoms that repeats every 10.1 Å, the calculation gave 5.56 eV for the exchange of B–Rh (4.60 Å). A lone swap's energy in this crystal may be very different, so nothing here counts as a value. A learned potential (PET-OMat) gave DFT its first guess. B–Rh (2.06 Å) and Rh–Zr (2.91 Å) don't count, since on relaxing one of the two atoms goes back to its own site. But the exchange of B–Rh (2.06 Å) then leaves another defect, with an atom of B 1.1 Å from the nearest B site. That takes only about 2.2 eV, on the relaxation's k-points and with no further check, so the crystal may disorder more easily than its swap suggests."]}, "run_times": {"this_property": ["The learned potential PET-OMat, relaxations of a supercell with an antisite pair, 2 runs (60 atoms): 39 s (3 defect positions) and 53 s (2 defect positions) on 16 vCPUs (AMD EPYC).", "r²SCAN relaxation in a fixed cell, 7 runs (60 atoms, 3×3×3 k-mesh): from 74 s (7 steps) to 3.1 min (11 steps) on 16 vCPUs (AMD EPYC), summing to 14 min.", "r²SCAN single point, 12 runs (60 atoms): from 80 s (3×3×3 k-mesh, spin-polarised) to 4.6 min (192 k-points) on 16 vCPUs, summing to 27 min.", "r²SCAN single point, 2 runs (5 atoms): 7 s (324 k-points) and 23 s (2,304 k-points) on 4 vCPUs (AMD EPYC).", "Together these used 11 vCPU-hours.", "Its runs, timed or not, include those on the perfect crystal."]}}